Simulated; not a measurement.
{"formula": "KAg3HfS4", "space_group": "P-43m", "property": "band gap", "method": {"name": "HSE06, without phonons or spin–orbit coupling, but for the values that name the coupling", "program": "dft", "known_error": "In our tests on nine compounds of Cu with an early transition metal, HSE06 was usually too wide, by 0.3 eV on average, and in two such oxides of Ag it was within 0.25."}, "notes": ["The change that spin–orbit coupling makes to the gap is from HSE06 made self-consistent with it."], "values": {"band_gap_eV": 2.42, "gap_type": "indirect", "valence_top_at": "R", "conduction_bottom_at": "Γ", "least_direct_gap_eV": 3.13, "least_direct_gap_at": "Γ", "band_gap_with_spin_orbit_eV": 2.38, "least_direct_gap_with_spin_orbit_eV": 3.06}, "structure": {"cell": {"a": 6.214}, "sites": [["K", "1a", 0, 0, 0], ["Ag", "3c", 0, 0.5, 0.5], ["Hf", "1b", 0.5, 0.5, 0.5], ["S", "4e", 0.278, 0.278, 0.278]], "relaxed_in": "r²SCAN+rVV10", "starting_structure": "a calculated one, made by putting other elements into a structure from the Materials Project or the Crystallography Open Database and relaxing it with the learned potential PET-OMat"}, "ground_state": {"method": "r²SCAN+rVV10", "program": "dft", "energy_above_hull_meV_per_atom": 70, "band_gap_eV": 1.65, "band_gap_with_spin_orbit_eV": 1.6, "magnetic_order": "none"}, "run_times": {"this_property": ["HSE06 single point with band energies, 2 runs (9 atoms, bands at 1 k-point): 10 s (3×3×3 k-mesh) and 25 s (54 k-points) on 16 vCPUs (Intel Xeon).", "HSE06+SOC single point with band energies (9 atoms, 3×3×3 k-mesh, bands at 1 k-point): 2.6 min on 16 vCPUs (Intel Xeon).", "Together these used 51 vCPU-minutes."]}}